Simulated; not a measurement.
{"step": "AlH3Cl* + RhCl2* → AlH2Cl* + RhHCl2*", "face": "RhAl(110)", "about": "Part of a network of reactions for the thermal atomic layer deposition of RhAl on itself. The slab was cut from the crystal at rev-vdW-DF2's lattice (a = 2.990 Å), and is 6.4 Å thick, with its lowest 50% of atoms held and Al and Rh outermost. In rev-vdW-DF2 it had the lowest surface energy of 8 endings of 5 low-index faces that aren't polar, each in its smallest cell, at chemical potentials midway between those of the film's equilibria with its two neighbouring solids. In rev-vdW-DF2's tests of this slab with Cl, CO and an adatom, a finer k-mesh than the energies' moved an energy of adsorption by up to 0.04 eV (2.3%), a wider cell (where the site was the same) by 0.009 eV (0.5%), and more held layers by 0.06 eV (3.7%), where the percentages are of those energies' mean size.", "method": "Plane-wave PAW DFT in our DFT code. rev-vdW-DF2 made the structures and vibrations, from starts that learned potentials proposed, and r²SCAN+rVV10, optB88-vdW and RPBE are single points on those structures. optB88-vdW is close kin to rev-vdW-DF2, so their agreement shows little, and RPBE has no dispersion, so it binds large fragments too weakly. A star marks what is adsorbed. Each fragment is alone in its cell on a clean face, where a film that grows is crowded and rough. Energies are electronic, with no zero-point energy unless they say so. The slab is Al32Rh32, with its lowest 32 atoms held, in a cell of 1.01 nm² by 22.5 Å, with a dipole correction. Its k-mesh is 2×2 shifted for structures and 3×3 for energies, which are extrapolated from a Gaussian smearing of 0.2 eV. Each energy had a search for lower electronic states. rev-vdW-DF2's also tested for a magnet, and the other methods have spin only where it found one. Wavenumbers are with the slab held still, so by the reduced mass the stretch of a bond to one of its atoms is too low, by up to about half where that atom is much the lighter. Reactants and products are each at their lowest found, and apart, from runs that aren't among those timed here. Atoms count as bonded within 1.22 times the sum of their covalent radii plus 0.1 Å, and hollows of different stacking aren't told apart.", "search": "The learned potential PET-MAD began 36 scans and 80 guesses with the bonds half made, and refined the lowest, which it also tried at 24 other places. Another learned potential climbed from 32 copies of the lowest tops. DFT tried 3 of the lowest paths, and a lower one may exist. Moves between sites and conformers are taken to be faster than the step. One calculator jumped between all these structures, which is the likely cause of any warning on its trajectory's energy.", "known_errors": ["Against 15 barriers of small molecules on Ru, Rh, Ir and NiAl, derived from measurements (three are those of functionals that match molecular beams, one of them RPBE), the mean absolute error was 0.41 eV (46% of the mean size) in rev-vdW-DF2, 0.50 (55%) in r²SCAN+rVV10, 0.35 (39%) in optB88-vdW and 0.16 (18%) in RPBE. On average rev-vdW-DF2 put the 7 from the gas 0.56 eV (77%) too low, the 5 splittings on the surface 0.29 eV (31%) too low and the 3 recombinations 0.28 eV (22%) too high. In rev-vdW-DF2, 29 differences between them of over 0.2 eV (0.87 on average) were 58% off, and 86% had the right sign. So rev-vdW-DF2 missed our pass mark (0.2 eV and 25%, with differences under 50% off and 85% right in sign). RPBE met it. Trends between faces are barely tested. No measured case had a halogen, a precursor or a large ligand, or was on Mo or a silicide.", "In all 26 whole reactions that were checked against tabulated enthalpies (of metal halides, carbonyls and RuO₄), all four methods put the way from the gaseous precursor to the film too far uphill, by a mean 1.6 to 1.9 eV a molecule (47% to 57% of the mean size). Their spread doesn't show this error, and how it's shared among the steps is unknown.", "A random 162 steps were searched again on PET-MAD alone, about three times as hard and from another seed. In rev-vdW-DF2 its top was over 0.1 eV lower (about 14% of a typical barrier) in 24, and that much higher in 11. Only 10 of the lower ones were converged saddles that lead to the products, and those were at most 0.5 eV lower.", "As a test of the program alone, VASP made r²SCAN+rVV10 single points on the same structures for 1099 steps of smaller fragments without spin. Its barriers differed from our DFT code's by a mean 0.004 eV (0.6% of their mean size), and by at most 0.03."], "outcome": "On the lowest proposed path DFT couldn't converge this step's saddle, so the barrier is only an estimate, which may be too high or too low. The top is no stationary point: DFT relaxed it with its reacting coordinates held where PET-MAD's path was highest, and with springs on any other bond within the adsorbate that was about to part. ", "reaction_energy_eV": {"rev-vdW-DF2": -0.16, "r²SCAN+rVV10": -0.27, "optB88-vdW": -0.07, "RPBE": -0.19, "range": "0.20 eV, 116% of their mean size (0.20 eV without RPBE)", "signs": "agree"}, "in_rev-vdW-DF2": {"apart": {"AlH3Cl*": "Al to 2 Al and 2 Rh; Cl to 1 Al; H to 1 Rh (×2)", "RhCl2*": "Rh to 2 Al and 2 Rh; Cl to 1 Rh (×2)", "AlH2Cl*": "Al to 2 Al and 2 Rh; H to 1 Rh (×2)", "RhHCl2*": "Rh to 2 Al and 2 Rh; Cl to 1 Rh; Cl to 2 Rh; H to 1 Rh"}, "at_the_top": {"bonds_to_the_slab_Å": {"Al1–Rh(s)": [2.5, 2.6], "Al1–Al(s)": [2.87, 3.07], "Cl2–Al(s)": [2.47], "H3–Rh(s)": [1.82, 1.88], "H4–Rh(s)": [1.66], "Rh6–Al(s)": [2.3, 2.36], "Rh6–Rh(s)": [2.75, 2.84], "Cl7–Rh(s)": [2.48], "Cl8–Rh(s)": [2.54], "Cl8–Al(s)": [2.64]}, "own_bonds_Å": {"Al1–Cl2": 2.3, "Al1–H4": 1.89, "Al1–H5": 1.58, "Rh6–Cl7": 2.38, "Rh6–Cl8": 2.69}, "bader_charge_e": -1.67, "bader_charges_e": {"Al1": 2.08, "Cl2": -0.83, "H3": -0.23, "H4": -0.36, "H5": -0.68, "Rh6": -0.66, "Cl7": -0.44, "Cl8": -0.55}, "work_function_eV": {"clean": 5.05, "with_it": 5.5}, "d_band_centre_of_the_bonded_atoms_when_clean_eV": -1.61, "largest_move_of_a_slab_atom_Å": 0.15, "wavenumbers_cm-1": "32i 54 76 77 88 111 124 145 154 164 177 192 251 278 303 335 416 456 540 704 903 1033 1677 1898"}}, "notes": ["Past the top further bonds part, to give AlH2Cl* + RhHCl* + Cl*, so the path doesn't end at the equation's products, and any backward rate follows only from detailed balance."], "run_times": ["a search for a fragment's poses with the learned potential PET-MAD (69 atoms): 281 s on 16 vCPUs (Intel Xeon).", "a search for a step's saddles with the learned potential PET-MAD (72 atoms): 2,478 s on 16 vCPUs (AMD EPYC).", "rev-vdW-DF2 search for a saddle and its ends in our DFT code, with the learned potential PET-MAD choosing the steps, 2 runs (72 atoms): 225 to 1,224 s each on 16 vCPUs (AMD EPYC).", "rev-vdW-DF2 relaxation of a slab in our DFT code (64 atoms): 21 s on 16 vCPUs (AMD EPYC).", "rev-vdW-DF2 single point on a slab in our DFT code, with a search for lower electronic states, 3 runs (64 to 72 atoms): 12 to 533 s each on 16 vCPUs (AMD EPYC, Intel Xeon).", "r²SCAN+rVV10 single point on a slab in our DFT code, with a search for lower electronic states, 2 runs (64 to 72 atoms): 55 to 234 s each on 16 vCPUs (AMD EPYC, Intel Xeon).", "optB88-vdW single point on a slab in our DFT code, with a search for lower electronic states, 2 runs (64 to 72 atoms): 19 to 36 s each on 16 vCPUs (AMD EPYC, Intel Xeon).", "RPBE single point on a slab in our DFT code, with a search for lower electronic states, 2 runs (64 to 72 atoms): 16 to 57 s each on 16 vCPUs (AMD EPYC, Intel Xeon).", "searches for saddles and their ends with a learned potential, and not DFT (72 atoms): 7 s on one shared H100.", "rev-vdW-DF2 force constants of an adsorbate by finite differences in our DFT code, 2 runs (72 atoms): 196 to 226 s each on 16 vCPUs (AMD EPYC)."]}